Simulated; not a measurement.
{"formula": "Ti2Rh2SbAs", "space_group": "Pm", "property": "point defect", "of": {"defect": "Sn on As's site", "site": ["As", "1b", 0.6196, 0.5, 0.3692]}, "method": {"name": "r²SCAN supercell at one k-point, searched from several starting structures in PBEsol, corrected for its size, and set against HSE06's band edges", "program": "VASP 6.6.1, with our DFT code for the band edges and the permittivity, and pydefect 0.10.1 for the correction", "known_error": "Twenty-four acceptors' levels were 0.26 eV from measured ones on average, and mostly too deep; formation energies were 0.5 eV off for Schottky and Frenkel pairs, nearly all in halides, and a like calculation of neutral oxygen vacancies was 0.8 eV off."}, "notes": ["This method can miss carriers that trap themselves on low-spin Co in its oxides, so it may miss one on Rh here, and a shallow level may in truth be deep.", "Only the nearest neighbours are listed, so longer bonds may be left out."], "caution": "The crystal's structure or ground state is in some doubt; see the notes after the results.", "structure": {"cell": {"a": 10.365, "b": 4.228, "c": 10.377, "beta": 109.5}, "sites": [["Ti", "1a", 0, 0, 0], ["Ti", "1a", 0.242, 0, 0.7521], ["Ti", "1a", 0.4932, 0, 0.4865], ["Ti", "1a", 0.7484, 0, 0.2462], ["Ti", "1b", 0.1203, 0.5, 0.363], ["Ti", "1b", 0.3678, 0.5, 0.1224], ["Ti", "1b", 0.6268, 0.5, 0.8768], ["Ti", "1b", 0.8684, 0.5, 0.6208], ["Rh", "1a", 0.2417, 0, 0.9986], ["Rh", "1a", 0.4967, 0, 0.7472], ["Rh", "1a", 0.7386, 0, 0.4892], ["Rh", "1a", 0.9984, 0, 0.2416], ["Rh", "1b", 0.1186, 0.5, 0.6287], ["Rh", "1b", 0.3684, 0.5, 0.3623], ["Rh", "1b", 0.6286, 0.5, 0.1279], ["Rh", "1b", 0.8779, 0.5, 0.8781], ["Sb", "1a", 0.4963, 0, 0.9988], ["Sb", "1a", 0.7474, 0, 0.7461], ["Sb", "1a", 0.9955, 0, 0.4949], ["Sb", "1b", 0.3691, 0.5, 0.6189], ["As", "1a", 0.2455, 0, 0.2447], ["As", "1b", 0.1212, 0.5, 0.8745], ["As", "1b", 0.6196, 0.5, 0.3692], ["As", "1b", 0.8733, 0.5, 0.1222]], "relaxed_in": "r²SCAN", "starting_structure": "a calculated one from the Open Quantum Materials Database"}, "values": {"host_band_gap_eV": 1.5, "stable_charges": [0, -1], "transition_levels": [{"charges": "0/-1", "above_valence_band_eV": 0.02, "below_conduction_band_eV": 1.48, "kind": "shallow acceptor"}], "formation_energy_with_fermi_level_at_valence_band_top_eV": {"0": 0.51, "-1": 0.53}, "formation_energy_with_fermi_level_in_mid_gap_eV": -0.22, "growth_for_these_energies": {"favours_the_defect": "most", "chemical_potentials_from_elements_at_0_K_eV": {"Sn": -0.14, "As": -0.97}, "in_equilibrium_with": ["the phases into which the crystal would decompose, in its place", "solid TiRhAs from OQMD", "solid TiAs from the Materials Project", "solid Rh₂TiSn from OQMD"]}}, "ground_state": {"method": "r²SCAN", "program": "our DFT code", "energy_above_hull_meV_per_atom": 18, "magnetic_order": "none"}, "notes_on_the_results": {"notes": ["Charges from +1 to −1 were calculated, in a supercell of 72 atoms whose images lie 10.4 Å apart. There, at one mean-value k-point, away from Γ, VASP relaxed ten defect structures with PBEsol, and then, with r²SCAN, the best at each charge that the defect held. A relaxation stops, often at its first step in the second functional, once it is predicted to gain under 4 meV more in the first or 8 meV in the second, and that gain is counted. One that runs out of steps may have up to 50 meV left. The size correction (after Kumagai and Oba) uses a static permittivity of 25 to 26 by axis. Of three sites it is on the one that is lowest at a charge of −1, by 0.04 and 0.06 eV in PBEsol. Its other charges were started only there, and on another site its levels may differ. Of the four sites that As has, only three were calculated.", "Aligned by the mean electrostatic potential, HSE06's valence-band top lies 0.22 eV below r²SCAN's, and its conduction-band bottom 0.33 eV above r²SCAN's, whose gap is 0.95 eV with the supercell's settings. These values leave out spin–orbit coupling, which narrows the ground state's gap by 0.04 eV. Unless it is said below, a deep level stays put while those edges move, so its depth changes by that edge's shift.", "The level (0/−1) is shallow: no deeper state of its hole was found by a search that began in PBEsol, and a hydrogen-like model with a calculated band mass of 0.88 free-electron masses binds it by roughly 0.018 eV.", "At a charge of −1, it has 4 Rh at 2.64 to 2.67 Å and 6 Ti at 2.99 to 3.03 Å, where As had 4 Rh at 2.54 to 2.58 Å and 6 Ti at 2.96 to 3.00 Å.", "These energies put the crystal 18 meV per atom above its competing phases of other formulas, which is within the functional's error, so it is taken as level with them, which narrows the chemical potentials' range or fixes them.", "With the Fermi level less than 0.97 eV below the conduction-band bottom its energy is below zero, so it would form until it had pushed the Fermi level back.", "The remaining notes are on the crystal's structure and ground state.", "Without spin–orbit coupling, a narrow gap in r²SCAN of a compound of Sb, Te, Hg or Tl can be too wide as well as too narrow."]}, "run_times": {"this_property": ["Our DFT code, r²SCAN single point (24 atoms, 24 k-points): 48 s on 4 vCPUs (Intel Xeon).", "Our DFT code, HSE06 single point with band energies (24 atoms, 48 k-points, bands at 3 k-points): 10 min on 32 vCPUs (Intel Xeon).", "Our DFT code, r²SCAN single point with band energies (24 atoms, 48 k-points, bands at 4 k-points): 10 s on 16 vCPUs (AMD EPYC).", "Our DFT code, r²SCAN DFPT Γ-point phonons, permittivity and Born charges with their ground state (24 atoms, 60 k-points, further k-points of its own for the field's response): 14 min on 16 vCPUs (Intel Xeon).", "pydefect, finite-size charge corrections, 9 runs: 2 to 4 s each on 4 vCPUs (Intel Xeon), summing to 22 s.", "Its runs, timed or not, include those on the perfect crystal, and any on an element, but not those behind its hull of competing phases."]}}